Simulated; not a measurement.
{"formula": "Ga2SbAs", "space_group": "P-4m2", "property": "band gap", "method": {"name": "HSE06, without phonons or spin–orbit coupling, but for the values that name the coupling", "program": "dft"}, "notes": ["The change that spin–orbit coupling makes to the gap is from HSE06 made self-consistent with it.", "In our tests on 16 gaps under 4 eV, HSE06 with the coupling was 0.2 eV narrower than measured on average, and it can be 1 eV narrower in an ionic crystal.", "The remaining notes are on the crystal's structure and ground state.", "The ground state's two gaps alone don't show whether spin–orbit coupling has inverted the bands."], "structure": {"cell": {"a": 4.157, "c": 5.88}, "sites": [["Ga", "2g", 0, 0.5, 0.2672], ["Sb", "1a", 0, 0, 0], ["As", "1c", 0.5, 0.5, 0.5]], "relaxed_in": "r²SCAN+rVV10", "starting_structure": "an ordered model of a disordered alloy, made by putting other elements into a structure from the Materials Project or the Crystallography Open Database and relaxing it with the learned potential PET-OMat"}, "values": {"band_gap_eV": 0.66, "gap_type": "direct", "valence_top_at": "Γ", "conduction_bottom_at": "Γ", "least_direct_gap_eV": 0.66, "band_gap_with_spin_orbit_eV": 0.46, "least_direct_gap_with_spin_orbit_eV": 0.46}, "measured": ["Measured on GaAs0.5Sb0.5 (alloy, F-43m): band gap 0.81 eV."], "ground_state": {"method": "r²SCAN+rVV10", "program": "dft", "energy_above_hull_meV_per_atom": 35, "band_gap_eV": 0.3, "band_gap_with_spin_orbit_eV": 0.12, "magnetic_order": "none"}, "notes_on_the_results": {"on_the_method": {"known_error": "In our tests on 27 semiconductors to which it gave under 1 eV, HSE06 missed the measured gap by 0.2 eV on average."}}, "run_times": {"this_property": ["HSE06 single point with band energies (4 atoms, 245 k-points, bands at 3 k-points): 19 s on 16 vCPUs (AMD EPYC).", "HSE06+SOC single point (4 atoms, 245 k-points): 61 s on 16 vCPUs (AMD EPYC).", "HSE06+SOC single point with band energies (4 atoms, 245 k-points, bands at 5 k-points): 2.9 min on 16 vCPUs (AMD EPYC).", "Together these used 68 vCPU-minutes."]}}